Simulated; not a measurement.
{"formula": "Rb2TcBr5F", "space_group": "I4mm", "property": "altermagnetism and spin splitting", "method": {"name": "r²SCAN+rVV10", "program": "dft", "known_error": "Its classing of a given order agreed with a second analysis for all 137 antiferromagnets in our tests, so it is as sure as the calculated order and structure."}, "notes": ["In the calculated order, spins are opposed in half of the Tc–Tc pairs at 7.23 Å and in all at 7.34 Å. The real crystal's pattern can be another.", "The remaining notes are on the crystal's structure and ground state.", "Without a U, the gap in r²SCAN+rVV10 of a compound with moments on an open d shell can be several times too narrow.", "r²SCAN+rVV10 can choose the wrong magnetic order, or give one to a crystal that really has none."], "structure": {"cell": {"a": 7.345, "c": 10.057}, "sites": [["Rb", "4b", 0, 0.5, 0], ["Tc", "2a", 0, 0, 0.25], ["Br", "2a", 0, 0, 0.0018], ["Br", "8c", 0.2427, 0.2427, 0.2512], ["F", "2a", 0, 0, 0.4424]], "relaxed_in": "r²SCAN+rVV10", "starting_structure": "a calculated one from the Alexandria database"}, "values": {"is_altermagnet": false, "largest_spin_moment_within_a_sphere_μB": 1.62}, "ground_state": {"method": "r²SCAN+rVV10", "program": "dft", "energy_above_hull_meV_per_atom": 39, "magnetic_order": "antiferromagnetic"}, "notes_on_the_results": {"notes": ["It isn't an altermagnet, since a translation takes one spin's atoms to the other's, which makes the two spins' bands the same at every k-point. None of the orders that were searched is one."]}}